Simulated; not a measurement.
{"formula": "Pd12Sn3Sb", "space_group": "P4/mmm", "property": "Mössbauer parameters", "of": {"nucleus": "121Sb"}, "method": {"name": "r²SCAN", "program": "dft", "known_error": "In our tests its isomer shifts missed 16 measured ones by 0.5 mm/s on average, and its quadrupole couplings missed 83 measured ones of various elements, three of them Sb's, by 10% in the median."}, "notes": ["The parameters are for atoms at rest. Velocities are for the γ ray of 37.13 keV. The coupling is eQVzz, for the ground level's tabulated quadrupole moment Q of −543 mb (Stone, IAEA, INDC(NDS)-0833, 2021).", "The isomer shift is against InSb, from the density at the nucleus by a straight line that is fitted to the measured shifts of 16 sites. In our tests that line put InSb itself at +0.47 mm/s, and not at zero. How well it ranks similar crystals hasn't been tested.", "Spin–orbit coupling is left out, which can move the gradients at and beside Sn and Sb. In our tests it moved some heavy elements' by next to nothing, and Bi's in Bi₂Se₃ by over half."], "caution": "Some of these results are doubtful; see the notes after them.", "structure": {"cell": {"a": 4.008, "c": 15.999}, "sites": [["Pd", "1a", 0, 0, 0], ["Pd", "1b", 0, 0, 0.5], ["Pd", "2g", 0, 0, 0.2507], ["Pd", "4i", 0, 0.5, 0.125], ["Pd", "4i", 0, 0.5, 0.3749], ["Sn", "1c", 0.5, 0.5, 0], ["Sn", "2h", 0.5, 0.5, 0.2481], ["Sb", "1d", 0.5, 0.5, 0.5]], "relaxed_in": "r²SCAN", "starting_structure": "a calculated one from the Alexandria database"}, "values": {"sites": {"Sb": {"isomer_shift_mm_per_s": 0.51, "quadrupole_coupling_mm_per_s": -0.79, "Vzz_1e21_V_per_m2": 1.8, "asymmetry": 0, "Vzz_axis": "along c"}}}, "ground_state": {"method": "r²SCAN", "program": "dft", "energy_above_hull_meV_per_atom": 11, "magnetic_order": "none"}, "notes_on_the_results": {"notes": ["At Sb, a coarser mesh of k-points changes the quadrupole coupling by 0.13 mm/s.", "By Löwdin's projections, Sb's valence shell holds 1.62 s and 3.10 p electrons, of which the p orbital along the axis of Vzz holds 1.02 electrons, and the two across it 1.04 each on average. These counts move charge from anions to cations, so they compare only between sites with like neighbours, and to about 0.03 electron. In our tests an imbalance of under 0.2 electron followed the gradient poorly. In a few test crystals an s electron was worth about −19 mm/s of shift, and a p electron +1."]}, "run_times": {"this_property": ["r²SCAN single point with electric field gradients (16 atoms, 726 k-points): 24 s on 16 vCPUs (Intel Xeon).", "r²SCAN single point with electric field gradients (16 atoms, 324 k-points): 60 s on 4 vCPUs (Intel Xeon).", "r²SCAN single point (16 atoms, 864 k-points): 21 s on 16 vCPUs (AMD EPYC).", "Together these used 16 vCPU-minutes."]}}